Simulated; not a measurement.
{"formula": "C3H9Al3NO14P3", "space_group": "Cc", "property": "band gap", "method": {"name": "HSE06, without phonons or spin–orbit coupling, but for the values that name the coupling", "program": "dft"}, "notes": ["HSE06's band edges were sought on its k-mesh, at points where the ground state's bands lie at or near their edges, and where its own levels pointed to a narrower gap. So a place that symmetry doesn't fix is usually taken from those bands, and is only rough.", "Coordinates of k are in the reciprocal axes of the conventional cell."], "values": {"band_gap_eV": 6.62, "gap_type": "indirect, but nearly direct", "valence_top_at": "Γ", "conduction_bottom_at": "near k = (0, 0.56, 0)", "least_direct_gap_eV": 6.64, "least_direct_gap_at": "zone-boundary point k = (1, 0, 0)", "band_gap_with_spin_orbit_eV": 6.62}, "structure": {"cell": {"a": 12.875, "b": 12.449, "c": 8.555, "beta": 95.66}, "sites": [["N", "4a", 0.0021, 0.2458, -0.0043], ["H", "4a", 0.0227, 0.1132, 0.851], ["H", "4a", 0.0242, 0.2403, 0.7571], ["H", "4a", 0.0706, 0.4493, 0.7409], ["H", "4a", 0.1333, 0.2001, 0.8862], ["H", "4a", 0.1448, 0.2787, 0.1116], ["H", "4a", 0.3555, 0.3282, 0.478], ["H", "4a", 0.3632, 0.2042, 0.5807], ["H", "4a", 0.3622, 0.208, 0.371], ["H", "4a", 0.4683, 0.0299, 0.3236], ["Al", "4a", 0.1001, 0.3912, 0.4175], ["Al", "4a", 0.2339, 0.0226, 0.2135], ["Al", "4a", 0.367, 0.3661, 0.9121], ["C", "4a", 0.0486, 0.1966, 0.8654], ["C", "4a", 0.0606, 0.2871, 0.1154], ["C", "4a", 0.3889, 0.2478, 0.4815], ["P", "4a", 0.1149, 0.1398, 0.4662], ["P", "4a", 0.2512, 0.4836, 0.1788], ["P", "4a", 0.3608, 0.1259, 0.9602], ["O", "4a", -0.0017, 0.1223, 0.4768], ["O", "4a", 0.0238, 0.3334, 0.2285], ["O", "4a", 0.044, 0.468, 0.8419], ["O", "4a", 0.1453, 0.2562, 0.4781], ["O", "4a", 0.1422, 0.0906, 0.3101], ["O", "4a", 0.1589, 0.4517, 0.6031], ["O", "4a", 0.1747, 0.0786, 0.6017], ["O", "4a", 0.216, 0.4178, 0.3132], ["O", "4a", 0.2951, 0.1148, 0.1002], ["O", "4a", 0.2936, 0.4082, 0.059], ["O", "4a", 0.3407, 0.4405, 0.741], ["O", "4a", 0.3302, 0.2319, 0.8771], ["O", "4a", 0.3329, 0.0318, 0.8452], ["O", "4a", 0.4755, 0.1207, 0.0164]], "relaxed_in": "r²SCAN+rVV10", "starting_structure": "a calculated one from the Materials Project"}, "ground_state": {"method": "r²SCAN+rVV10", "program": "dft", "energy_above_hull_meV_per_atom": 67, "band_gap_eV": 5.47, "magnetic_order": "none"}, "notes_on_the_results": {"notes": ["At their nearest, the two edges' k-points lie 0.28 Å⁻¹ apart.", "Spin–orbit coupling doesn't change the gap in r²SCAN on this structure, and so is taken not to change HSE06's."], "on_the_method": {"known_error": "In our tests on 19 crystals other than halides to which it gave over 6 eV, HSE06 missed the measured gap, mostly an edge of absorption, by 0.65 eV on average, and was usually too narrow."}}, "run_times": {"this_property": ["HSE06 single point with band energies (66 atoms, 12 k-points, bands at 5 k-points): 54 s on 32 vCPUs (AMD EPYC).", "r²SCAN single point, 2 runs (66 atoms): 14 s (18 k-points) and 36 s (60 k-points) on 16 vCPUs (AMD EPYC).", "r²SCAN single point with band energies, 2 runs (66 atoms, 18 k-points): 31 s (bands at 20 k-points) and 50 s (bands at 45 k-points) on 16 vCPUs (AMD EPYC).", "r²SCAN+SOC single point with band energies (66 atoms, 18 k-points, with a search for the band edges over many further k-points): 3.0 min on 16 vCPUs (AMD EPYC).", "Together these used 1.9 vCPU-hours.", "Of these, the runs added for a study of the band edges with spin–orbit coupling (methods run: r²SCAN, r²SCAN+SOC) used 84 vCPU-minutes.", "A calculation may also rest on runs that weren't added for it."]}}